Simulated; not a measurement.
{"formula": "Tl3AsSe3", "space_group": "R3m", "property": "an insulator's quasiparticle gap, with spin–orbit coupling", "method": {"name": "G₀W₀ with spin–orbit coupling, starting from the crystal as relaxed in r²SCAN+rVV10", "program": "dft", "run_in": "G₀W₀ with spin–orbit coupling", "as_run": ["G₀W₀ from r²SCAN, by the DFT code, on the structure that r²SCAN+rVV10 relaxed in the DFT code, with the screening's full dependence on frequency and without phonons. Each band edge is then moved as spin–orbit coupling moves it in r²SCAN."], "by_quantity": ["band gap, least direct gap: G₀W₀ from r²SCAN, plus r²SCAN's shift by spin–orbit coupling"], "in_general": "One step of many-body perturbation theory corrects the band edges, usually r²SCAN's. With elements beyond Ni, each then moves as spin–orbit coupling moves it in r²SCAN. Excitons and phonons are left out. On 23 heavy-atom crystals it missed measured gaps by 0.2 eV on average and 0.9 at worst, mostly too wide. Beyond those, CsF's was 0.8 too narrow. Copper's filled d levels make gaps about 1 eV too narrow, probably partly because our basis is incomplete. The DFT code calculates the quasiparticle levels, and r²SCAN's with and without the coupling. Our own scripts extrapolate the first in plane waves and k-points, interpolate them onto the crystal's denser bands, and add the coupling's effect.", "caveats": ["No parameter was fitted to measurement, but r²SCAN is G₀W₀'s usual start here because it came nearest to measured gaps in tests, which may have included this crystal."]}, "notes": ["G₀W₀ from r²SCAN, by the DFT code, on the structure that r²SCAN+rVV10 relaxed in the DFT code, with the screening's full dependence on frequency and without phonons. Each band edge is then moved as spin–orbit coupling moves it in r²SCAN."], "values": {"band_gap_by_G₀W₀_plus_r²SCAN's_shift_by_spin–orbit_coupling_in_eV": 1.25, "least_direct_gap_by_G₀W₀_plus_r²SCAN's_shift_by_spin–orbit_coupling_in_eV": 1.25, "excess_of_the_least_direct_gap_over_the_band_gap_by_G₀W₀_plus_r²SCAN's_shift_by_spin–orbit_coupling_in_eV": 0}, "structure": {"cell": {"a": 9.901, "c": 7.114}, "sites": [["Tl", "9b", 0.1288, 0.8712, 0], ["As", "3a", 0, 0, 0.5906], ["Se", "9b", 0.1257, 0.8743, 0.4428]], "relaxed_in": "r²SCAN+rVV10", "starting_structure": "a calculated one from the Materials Project"}, "notes_on_the_results": {"notes": ["Band gap in G₀W₀, with spin–orbit coupling: 1.25 eV, direct, at the zone-boundary point k = (0, 1, 0.5). Here k is in the reciprocal axes of the conventional cell. Without the coupling the band gap is 1.34 eV. The steps and the error that follow are of that gap.", "In r²SCAN without rVV10, G₀W₀'s two edge states lie 0.79 eV apart. With bare exact exchange in place of r²SCAN's exchange and correlation they would lie 5.3 eV apart, so screening takes back 3.9 eV. The quasiparticles' weights Z are 0.76 at the top and 0.79 at the bottom.", "Convergence: 64 k-points, with the screening and the empty bands cut off at 100 eV, give an unconverged 1.09 eV. Extrapolating the mesh, from 32 and 64 points, changes that by +0.03 eV. Extrapolating the basis, by runs with harder PAW files and cutoffs of up to 260 eV on a coarser mesh, and by a remainder that is fitted to higher cutoffs in small cells, changes it by +0.22 eV. The numerical error is about ±0.07 eV, mostly from the basis."], "on_the_method": {"caveats": ["The numerical error is about ±0.07 eV, mostly from the basis."], "uncertainty_of_the_calculation": {"band gap": "0.07 eV"}}}, "run_times": {"this_calculation": ["G₀W₀@r²SCAN quasiparticle energies with their ground state, 4 runs (7 atoms): from 36 s (4 k-points, 508 bands, 100 eV screening cutoff) to 5.3 min (4 k-points, 1,032 bands, 165 eV screening cutoff) on 4 vCPUs (Intel Xeon), summing to 13 min.", "G₀W₀@r²SCAN quasiparticle energies with their ground state, 2 runs (7 atoms): 5.4 min (4 k-points, 1,980 bands, 260 eV screening cutoff) and 8.9 min (4×4×4 k-mesh, 508 bands, 100 eV screening cutoff) on 16 vCPUs.", "r²SCAN+rVV10 single point with band energies, 2 runs (7 atoms, 5×5×5 k-mesh): 11 s (bands at 2 k-points) and 13 s (bands at 13 k-points) on 4 vCPUs (Intel Xeon).", "r²SCAN single point, 2 runs (7 atoms): 5 s (54 k-points) and 12 s (6×6×6 k-mesh) on 4 vCPUs (Intel Xeon).", "r²SCAN single point with band energies, 3 runs (7 atoms, 5×5×5 k-mesh): from 7 s (bands at 2 k-points) to 24 s (bands at 103 k-points) on 4 vCPUs (Intel Xeon), summing to 41 s.", "r²SCAN+SOC single point with band energies (7 atoms, 100 k-points, with a search for the band edges over many further k-points): 59 s on 16 vCPUs (AMD EPYC).", "Together these used 5.0 vCPU-hours."]}}